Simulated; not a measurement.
{"formula": "C17H14CuN3S", "space_group": "P-1", "property": "refractive index and optical absorption", "method": {"name": "r²SCAN+rVV10 by independent particles, moved to HSE06's gap, without excitons, local fields, phonons or spin–orbit coupling", "program": "dft", "known_error": "In our tests on 54 crystals with direct gaps over 1.2 eV, it missed the refractive index measured below the gap by 3% on average, while Abbe numbers were about a quarter too high, and absorption near the edge was often only half the measured."}, "notes": ["Local fields would lower the index and the absorption most for light polarised perpendicular to its chains.", "The onsets share the error of HSE06's gap. In our tests on 80 compounds of Cu or Ag, HSE06 missed the measured gap by 0.35 eV on average, and was usually too narrow.", "Coordinates of k are in the reciprocal axes of the conventional cell.", "The remaining notes are on the crystal's structure and ground state.", "r²SCAN+rVV10 puts Cu's and Ag's filled d levels too high, so such a compound's gap is typically 0.6 to 1.1 eV too narrow, and can close."], "structure": {"cell": {"a": 5.911, "b": 9.748, "c": 12.637, "alpha": 90.62, "beta": 103.54, "gamma": 97.98}, "sites": [["N", "2i", 0.0331, 0.4373, 0.2269], ["N", "2i", 0.307, 0.5072, 0.6586], ["N", "2i", 0.4044, 0.36, 0.0538], ["H", "2i", 0.0136, 0.9516, 0.3996], ["H", "2i", 0.0447, 0.1923, 0.4463], ["H", "2i", 0.0993, 0.6533, 0.2181], ["H", "2i", 0.1322, 0.5938, 0.3513], ["H", "2i", 0.1485, 0.1725, 0.9033], ["H", "2i", 0.2147, -0.0047, 0.114], ["H", "2i", 0.2495, 0.2271, 0.2028], ["H", "2i", 0.2464, 0.3061, 0.7099], ["H", "2i", 0.3425, 0.4348, 0.8161], ["H", "2i", 0.3699, 0.9484, 0.3298], ["H", "2i", 0.3405, 0.2044, 0.5906], ["H", "2i", 0.4459, 0.873, 0.7484], ["H", "2i", 0.4067, 0.3561, 0.4407], ["H", "2i", 0.4744, 0.1083, 0.8305], ["Cu", "2i", 0.1385, 0.4193, 0.0926], ["C", "2i", 0.0243, 0.5776, 0.2676], ["C", "2i", 0.0715, 0.0233, 0.1458], ["C", "2i", 0.0898, 0.154, 0.1941], ["C", "2i", 0.0851, 0.661, 0.7306], ["C", "2i", 0.1099, 0.8051, 0.5221], ["C", "2i", 0.0977, 0.8056, 0.7692], ["C", "2i", 0.1428, 0.8862, 0.4357], ["C", "2i", 0.1323, 0.0711, 0.8639], ["C", "2i", 0.2258, 0.6233, 0.6529], ["C", "2i", 0.2284, 0.4111, 0.7339], ["C", "2i", 0.2724, 0.718, 0.5676], ["C", "2i", 0.2999, 0.9022, 0.7772], ["C", "2i", 0.3165, 0.0341, 0.8238], ["C", "2i", 0.3421, 0.8836, 0.3959], ["C", "2i", 0.4325, 0.6531, 0.9814], ["C", "2i", 0.4708, 0.7143, 0.5258], ["C", "2i", 0.5052, 0.7978, 0.4412], ["S", "2i", 0.2093, 0.6687, 0.0351]], "relaxed_in": "r²SCAN+rVV10", "starting_structure": "a measured one from the Crystallography Open Database"}, "values": {"refractive_index_at_long_wavelengths": 1.94, "electronic_permittivity": 3.76, "refractive_index_at_589_nm": 2.13, "refractive_index_at_589_nm_by_polarisation": {"at 53° from c": 1.86, "at 19° from b": 2.05, "at 38° from c": 2.43}, "birefringence_at_long_wavelengths": 0.386, "birefringence_at_589_nm": 0.565, "abbe_number": null, "onset_of_direct_absorption_at_1_per_μm_eV": 2.16, "onset_above_band_gap_eV": 0.01, "onset_of_direct_absorption_at_10_per_μm_eV": 3.84, "direct_absorption_at_589_nm_per_μm": 0, "efficiency_of_an_ideal_solar_cell_0.5_μm_thick_by_direct_absorption_percent": 18.5}, "ground_state": {"method": "r²SCAN+rVV10", "program": "dft", "energy_above_hull_meV_per_atom": 221, "magnetic_order": "none"}, "notes_on_the_results": {"notes": ["Every transition is moved up by 0.97 eV, which makes the least direct gap 2.15 eV, as in HSE06. That is also its band gap.", "The transition across r²SCAN+rVV10's least direct gap, at the zone-boundary point k = (0.5, −0.5, 0), is forbidden or nearly so: its Kane energy 2|p|²/m is under 0.01 eV. The first transition at that point whose mean Kane energy is 1 eV or more lies 2.26 eV higher.", "Some polarisation reaches 1 per μm at 2.15 eV, and each has done so by 2.95 eV. But they don't all reach it at once until 3.93 eV.", "Up to 9 eV, the mean ε₂, smoothed by 0.1 eV, has peaks of 0.82 at 2.5 eV, 0.67 at 3.4 eV and 4.5 at 5.8 eV.", "The mean index rises by 0.0021 from 656 to 486 nm, for an Abbe number of 542.0, which doesn't count, since the crystal absorbs at or near those wavelengths.", "Sunlight (AM1.5G) offers 11.5 mA/cm² above the band gap of 2.15 eV, of which a film 500 nm thick on a mirror, with no reflection at its front, absorbs 10.8. With only the radiative loss of a perfect absorber with that gap, a film's efficiency would be 18.5%.", "The remaining notes are on the crystal's structure and ground state.", "Its volume ends 7% smaller than in the measured structure from which it began. The calculation leaves out thermal and zero-point expansion."]}, "run_times": {"this_property": ["HSE06 single point with band energies (72 atoms, 16 k-points, bands at 4 k-points): 50 s on 32 vCPUs (AMD EPYC).", "r²SCAN+rVV10 single point with independent-particle optics (72 atoms, 30 k-points, 293 bands, k·p interpolation between the k-points): 66 s on 16 vCPUs (AMD EPYC).", "r²SCAN+rVV10 single point with independent-particle optics (72 atoms, 30 k-points, 1 k-point for the optics, 86 empty bands): 48 s on 16 vCPUs (AMD EPYC).", "Together these used 57 vCPU-minutes."]}}